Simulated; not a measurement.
{"material": "amorphous In₆₁Al₃₉ oxide", "nominal_atomic_percent": {"Al": 15.6, "In": 24.4, "O": 60.0}, "how_its_cells_were_made": "The learned potential PET-MAD-S 1.6 cooled 6 melts of about 100 atoms (starting temperature 3200 to 3800 K) at 70 to 83 K/ps, with its pressure corrected to DFT's, to 45% of their starting temperature, and then to 300 K in a few ps. VASP, in r²SCAN+rVV10 without spin, then relaxed each glass's atoms and volume at 0 K. Springs kept the hot anions from pairing. So fast a quench leaves more disorder than a real glass has, and the composition may really crystallise or unmix.", "cell": "Number 3 of 6. One cell's values scatter about the glass's.", "atoms_in_the_cell": {"Al": 16, "In": 24, "O": 60}, "structure": {"method": "A learned potential's quench, last relaxed in r²SCAN+rVV10 by our DFT code.", "cubic_cell_side_angstrom": 10.709, "positions_angstrom": {"Al": [[10.17, 1.05, 6.12], [1.79, 2.58, 6.14], [3.38, 2.18, 3.82], [6.69, 7.91, 8.88], [2.11, 0.04, 7.96], [3.53, 4.58, 1.88], [10.06, 9.26, 8.06], [5.32, 1.89, 5.99], [0.54, 6.8, 6.54], [10.36, 8.83, 0.33], [1.31, 4.76, 8.63], [10.48, 1.04, 0.98], [2.71, 1.96, 10.45], [4.03, 4.86, 9.92], [10.34, 6.25, 3.9], [2.95, 5.23, 4.9]], "In": [[6.74, 2.8, 9.04], [10.18, 9.27, 3.39], [2.49, 10.47, 2.09], [10.04, 2.47, 9.4], [0.45, 5.75, 1.01], [0.58, 3.19, 3.26], [6.46, 4.34, 3.96], [8.98, 5.55, 9.16], [5.81, 9.6, 3.89], [5.79, 5.17, 7.03], [5.41, 1.52, 1.63], [2.51, 7.57, 3.43], [7.67, 10.14, 0.1], [8.07, 1.4, 3.5], [4.04, 7.78, 6.69], [2.88, 10.35, 5.22], [8.22, 7.32, 5.91], [9.13, 3.95, 6.18], [7.27, 10.53, 6.78], [4.79, 10.67, 9.12], [4.81, 7.8, 0.86], [8.43, 4.04, 1.52], [7.79, 7.26, 1.94], [2.24, 7.86, 9.27]], "O": [[9.28, 10.59, 7.2], [9.99, 4.83, 2.88], [3.04, 1.18, 8.9], [5.25, 4.23, 8.86], [8.32, 3.54, 10.19], [3.11, 8.55, 1.75], [9.51, 0.24, 4.56], [5.93, 1.43, 7.59], [9.78, 2.13, 2.17], [9.61, 2.3, 7.42], [3.91, 5.75, 6.21], [6.9, 0.01, 2.23], [0.14, 2.61, 5.29], [9.02, 7.56, 3.88], [7.74, 4.32, 7.76], [4.34, 5.75, 0.71], [3.61, 5.73, 3.34], [1.49, 9.5, 3.94], [2.42, 3.58, 4.72], [9.03, 8.95, 1.54], [3.98, 8.84, 9.85], [1.75, 4.43, 1.92], [8.12, 3.14, 4.63], [5.36, 7.07, 8.11], [7.05, 5.39, 2.3], [6.74, 8.05, 10.67], [3.98, 8.61, 4.76], [1.75, 3.44, 7.63], [3.54, 1.63, 5.63], [5.96, 8.04, 2.59], [5.39, 3.54, 5.57], [1.27, 0.76, 6.55], [1.89, 1.55, 3.1], [0.97, 9.7, 8.72], [9.31, 9.02, 9.64], [0.98, 1.81, 10.67], [0.18, 4.35, 9.96], [6.9, 5.83, 5.4], [4.34, 3.18, 2.72], [2.64, 5.7, 9.27], [2.01, 7.59, 7.23], [3.54, 9.93, 7.23], [8.03, 7.1, 8.12], [0.53, 7.23, 2.67], [9.83, 5.79, 5.57], [6.94, 2.75, 2.3], [4.18, 0.43, 3.42], [6.19, 1.1, 10.34], [6.81, 8.87, 5.66], [10.14, 8.19, 6.64], [6.38, 0.78, 5.05], [3.65, 0.79, 0.7], [0.08, 5.78, 7.92], [3.49, 3.46, 0.13], [6.63, 9.67, 8.62], [0.76, 7.53, 10.65], [9.2, 0.86, 10.53], [1.42, 6.28, 4.95], [0.47, 10.16, 1.34], [9.07, 6.03, 0.53]]}}, "density": {"method": "The volume that VASP's r²SCAN+rVV10 gave after the learned potential's quench.", "known_error": "It was 4% from the measured density (root mean square) in 45 oxide glasses and dense films.", "g_per_cm3": 5.61}, "thermal_conductivity": {"method": "Calculated by the harmonic theory of Allen and Feldman, in r²SCAN+rVV10 without spin, by our plane-wave PAW DFT code. That relaxed the cell's atoms again at its volume, to 0.003 eV/Å, and found its force constants by perturbation theory, at 500 eV and Γ. They were interpolated to 4×4×4 wavevectors, with the long-ranged forces of the Born charges. A mode's diffusivity sums its couplings to the others by the heat flux, and we gave that sum's delta function a Gaussian's standard deviation of 1.2 meV, which is four spacings of the lower half of the modes. The modes have Bose–Einstein statistics, and the structure is frozen at every temperature. Anharmonicity, the long free paths of sound waves, any electrons' heat and a film's interfaces are left out.", "known_error": "It usually reads low, and it failed its check on films. For about 55 bulk oxide glasses at room temperature, it gave a median 0.8 of the measured value, and 0.65 to 1.1 for eight in ten. About a quarter of those were measured as diffusivities, which we multiplied by our own heat capacities. For 19 oxide and nitride films the median was 0.8 too, but that range was 0.5 to 1.6, and it predicted the changes between one laboratory's films no better than assuming none. In–Zn and In–Ga–Zn oxides read 0.45 to 0.75, and no oxide of Hf or Zr could be checked. Other temperatures are nearly unchecked, and the cold values can be much lower still, as Si₃N₄'s was at 100 K.", "at_300_k_w_per_m_k": 0.834, "along_x_y_and_z_at_300_k_w_per_m_k": [0.753, 0.902, 0.847], "by_temperature_w_per_m_k": {"100 K": 0.428, "150 K": 0.587, "200 K": 0.7, "250 K": 0.778, "300 K": 0.834, "400 K": 0.903, "500 K": 0.942, "600 K": 0.965}}, "dielectric_response": {"method": "Perturbation theory in r²SCAN+rVV10 by our DFT code, on a shifted 2×2×2 mesh, with the ions' part from the harmonic modes at Γ. One soft mode can dominate that part in a cell.", "known_error": "These weren't themselves checked against measurements. In 356 oxide cells both constants were a median 2% above those of a method in VASP, whose static constant erred by about 25% against measured oxides. That one was 1.6 to 1.8 times too high for five of nine films with much La or Zr, and only 0.4 to 0.6 of the four highest measured constants, those of Nb₂O₅, SrTa₂O₆, LaLuO₃ and a bismuth borate.", "electronic_dielectric_constant": 3.8, "static_dielectric_constant": 12.7, "mean_born_charges_e": {"Al": 2.79, "In": 3.22, "O": -2.03}}, "run_times": ["r²SCAN+rVV10 relaxation, perturbation theory with a field and Allen–Feldman sums in our DFT code (100 atoms): 526 s on 16 vCPUs (AMD EPYC)."]}